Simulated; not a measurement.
{"material": "monolayer Bi₂Te₃ on Cr(110)", "family": "contacts to monolayer semiconductors", "design": {"channel": "Bi2Te3", "contact": "Cr", "face": null}, "system": "monolayer Bi₂Te₃ on Cr(110)", "channel": "Bi₂Te₃", "contact": "Cr", "contact_structure": "bcc", "contact_face": "(110)", "method": "One unstrained sheet on a slab of the contact, relaxed in r²SCAN+rVV10 by our DFT code, with 0.1 eV of Gaussian smearing, from a structure that the learned potential PET-MAD had chosen and relaxed. The Fermi level and the electrostatic potential are from r²SCAN+rVV10 single points in our DFT code. The work of separation is from r²SCAN+rVV10 single points on the whole and its two parts, in our DFT code. The free sheet's HSE06 band edges, from our DFT code, with spin–orbit shifts from HSE06 runs with and without the coupling in our DFT code, are placed by the electrostatic potential at the sheet's innermost atoms. The values are the cells' weighted mean. The check against measurements used spin–orbit shifts from r²SCAN+rVV10 in VASP, and wasn't repeated with the shifts that are used here.", "check_against_measurements": {"summary": "Against published spectra of 18 monolayers on clean conductors (such as those of Bruix et al.), hole barriers were 0.20 eV off (root mean square, and 0.64 at worst), and the change from one channel to another 0.13 eV off, while three monolayer transistors' electron barriers (Xing et al. and Liu et al.) were 0.16 to 0.63 eV under the calculated ones. The change from one contact to another is much less sure: in those spectra it was 0.23 eV off, no better than predicting no change (0.20), and in devices, mostly of thicker flakes that were calculated as one sheet, it was 0.34 eV off against 0.42, a gain that rests on one laboratory's series, with only 5 of 14 large calculated changes measured at half their size or more. One more measured contact gave no result, as its relaxation didn't settle. A later comparison, with one spectrum each of MoSSe, WSSe, PtTe₂, phosphorene, arsenene and PbI₂ (such as that of Sakano et al.), was worse: their hole barriers were 0.38 eV off (0.73 for phosphorene), and a change of channel 0.41 eV, against 0.73 for predicting none. Beyond those, only the dichalcogenides of Mo and W, PtSe₂, InSe and GaSe were compared. The other properties, the metallic compounds and most of the other contacts weren't.", "properties": {"electron barrier": {"bar": "missed, with an error of 0.23 eV in a change of contact in spectra, against 0.20 for predicting no change, though it met the bar in devices and, over all the spectra, for a change of channel", "least_change_taken_as_resolved": "0.45 eV"}, "hole barrier": {"bar": "missed, with an error of 0.23 eV in a change of contact in spectra, against 0.20 for predicting no change, though it met the bar in devices and, over all the spectra, for a change of channel", "least_change_taken_as_resolved": "0.45 eV"}}, "failed": {"a barrier's change between two contacts, against spectra": "an error in a change of 0.23 eV, against a bar of 0.40 and 0.20 for predicting no change, though it beat that against devices"}}, "limits": "This is an ideal, clean and static contact to an undoped sheet, unlike a metal that is evaporated straight onto one. The free sheet's edges are moved rigidly, which leaves out the contact's screening of the gap and the mixing of their states. Barriers read from transistors can be far lower. Only pure Fe, Co and Ni have spin, and no charge density wave is looked for, though a contact's free top layer can relax into one. The sheet can shift one thin slab's work function by up to about 0.3 eV.", "caution": "Some of these results are doubtful; see the notes after them.", "definitions": "The electron barrier is the sheet's conduction edge less the Fermi level, and the hole barrier the Fermi level less its valence edge. The spacing is between the two facing planes of atoms. The work of separation parts the two without letting either relax.", "free_sheet": {"structure": "quintuple layer", "lattice_A": [4.372, 4.372], "ionisation_energy_eV": 5.577, "electron_affinity_eV": 5.139}, "values": {"electron_barrier_eV": -0.838, "hole_barrier_eV": 1.275, "work_function_of_slab_underside_eV": 4.9, "vacuum_level_change_on_adding_sheet_eV": -0.48, "rigid_work_of_separation_J_per_m2": 3.388, "spacing_between_outer_planes_A": 2.174}, "cells": [{"contact_thickness": "5 planes", "contact_strains": [0.0362, 0.0007], "area_A2": 99.32, "weight": 0.5, "values": {"electron_barrier_eV": -0.833, "hole_barrier_eV": 1.271, "work_function_of_slab_underside_eV": 4.883, "vacuum_level_change_on_adding_sheet_eV": -0.459, "rigid_work_of_separation_J_per_m2": 3.403, "spacing_between_outer_planes_A": 2.173}, "largest_force_eV_per_A": 0.02, "structure_from_learned_potential": {"cell_A": [[-8.744, 0.0, 0.0], [2.186, -11.359, 0.0], [0.0, 0.0, 31.925]], "symbols": ["Bi", "Bi", "Te", "Te", "Te", "Bi", "Bi", "Te", "Te", "Te", "Bi", "Bi", "Te", "Te", "Te", "Bi", "Bi", "Te", "Te", "Te", "Bi", "Bi", "Te", "Te", "Te", "Bi", "Bi", "Te", "Te", "Te", "Cr", "Cr", "Cr", "Cr", "Cr", "Cr", "Cr", "Cr", "Cr", "Cr", "Cr", "Cr", "Cr", "Cr", "Cr", "Cr", "Cr", "Cr", "Cr", "Cr", "Cr", "Cr", "Cr", "Cr", "Cr", "Cr", "Cr", "Cr", "Cr", "Cr", "Cr", "Cr", "Cr", "Cr", "Cr", "Cr", "Cr", "Cr", "Cr", "Cr", "Cr", "Cr", "Cr", "Cr", "Cr", "Cr", "Cr", "Cr", "Cr", "Cr", "Cr", "Cr", "Cr", "Cr", "Cr", "Cr", "Cr", "Cr", "Cr", "Cr", "Cr", "Cr", "Cr", "Cr", "Cr", "Cr", "Cr", "Cr", "Cr", "Cr", "Cr", "Cr", "Cr", "Cr", "Cr", "Cr", "Cr", "Cr", "Cr", "Cr", "Cr", "Cr", "Cr", "Cr", "Cr"], "positions_A": [[-10.712, -18.547, 23.399], [-11.436, -15.682, 17.312], [-8.657, -17.291, 21.072], [-10.892, -18.743, 17.0], [-10.772, -15.972, 24.925], [-12.925, -14.594, 23.134], [-12.919, -12.238, 19.551], [-10.694, -13.43, 21.004], [-14.138, -14.298, 16.907], [-12.875, -12.136, 24.86], [-6.422, -18.503, 22.979], [-6.479, -16.002, 19.593], [-4.086, -17.125, 21.052], [-5.772, -17.872, 17.047], [-6.355, -15.963, 24.835], [-8.561, -14.852, 23.204], [-8.034, -12.354, 17.269], [-6.467, -13.369, 21.158], [-8.535, -15.556, 16.973], [-8.474, -12.143, 24.806], [-10.687, -11.025, 23.138], [-10.027, -8.67, 17.2], [-8.558, -9.68, 21.038], [-11.129, -11.599, 16.865], [-10.646, -8.41, 24.89], [-6.367, -10.775, 23.09], [-6.45, -8.335, 19.485], [-4.029, -9.544, 20.89], [-5.909, -10.221, 16.928], [-6.417, -8.369, 24.916], [-0.052, -0.053, 14.743], [-2.532, -0.698, 14.822], [-1.059, -2.662, 14.95], [0.391, -4.677, 14.916], [-4.898, -1.419, 14.687], [-3.522, -3.358, 14.838], [-2.007, -5.394, 14.701], [-0.655, -7.308, 14.823], [0.787, -9.399, 14.89], [-7.319, -1.939, 14.632], [-5.937, -3.979, 14.834], [-4.541, -5.972, 14.825], [-2.993, -7.986, 14.848], [-1.662, -10.027, 14.81], [-6.841, -6.666, 14.745], [-5.489, -8.643, 14.855], [-4.121, -10.716, 14.88], [-6.044, -10.023, 12.85], [0.257, -10.691, 12.85], [-0.514, -1.336, 12.85], [-7.844, -3.341, 12.85], [-4.372, 0.0, 12.85], [-2.958, -2.005, 12.85], [-1.543, -4.009, 12.85], [-0.129, -6.014, 12.85], [1.286, -8.018, 12.85], [-6.815, -0.668, 12.85], [-5.401, -2.673, 12.85], [-3.986, -4.677, 12.85], [-2.572, -6.682, 12.85], [-1.157, -8.686, 12.85], [-6.43, -5.345, 12.85], [-5.015, -7.35, 12.85], [-3.6, -9.354, 12.85], [-5.529, -8.686, 10.852], [0.772, -9.354, 10.852], [2.186, -11.359, 10.852], [-7.33, -2.005, 10.852], [-1.672, -10.023, 10.852], [-2.443, -0.668, 10.852], [-1.029, -2.673, 10.852], [0.386, -4.677, 10.852], [-6.944, -6.682, 10.852], [-4.115, -10.691, 10.852], [-4.886, -1.336, 10.852], [-3.472, -3.341, 10.852], [-2.057, -5.345, 10.852], [-0.643, -7.35, 10.852], [-5.915, -4.009, 10.852], [-4.501, -6.014, 10.852], [-3.086, -8.018, 10.852], [-5.015, -7.35, 8.862], [1.286, -8.018, 8.862], [-6.044, -10.023, 8.862], [-6.815, -0.668, 8.862], [-1.157, -8.686, 8.862], [0.257, -10.691, 8.862], [-0.514, -1.336, 8.862], [-7.844, -3.341, 8.862], [-6.43, -5.345, 8.862], [-3.6, -9.354, 8.862], [-2.186, -11.359, 8.862], [-2.958, -2.005, 8.862], [-1.543, -4.009, 8.862], [-0.129, -6.014, 8.862], [-5.401, -2.673, 8.862], [-3.986, -4.677, 8.862], [-2.572, -6.682, 8.862], [-4.501, -6.014, 7.0], [-6.944, -6.682, 7.0], [-5.529, -8.686, 7.0], [-4.115, -10.691, 7.0], [-0.643, -7.35, 7.0], [0.772, -9.354, 7.0], [0.0, 0.0, 7.0], [-7.33, -2.005, 7.0], [-5.915, -4.009, 7.0], [-3.086, -8.018, 7.0], [-1.672, -10.023, 7.0], [-2.443, -0.668, 7.0], [-1.029, -2.673, 7.0], [0.386, -4.677, 7.0], [-4.886, -1.336, 7.0], [-3.472, -3.341, 7.0], [-2.057, -5.345, 7.0]]}, "structure_after_dft": {"cell_A": [[-8.744, 0.0, 0.0], [2.186, -11.359, 0.0], [0.0, 0.0, 31.925]], "symbols": ["Bi", "Bi", "Te", "Te", "Te", "Bi", "Bi", "Te", "Te", "Te", "Bi", "Bi", "Te", "Te", "Te", "Bi", "Bi", "Te", "Te", "Te", "Bi", "Bi", "Te", "Te", "Te", "Bi", "Bi", "Te", "Te", "Te", "Cr", "Cr", "Cr", "Cr", "Cr", "Cr", "Cr", "Cr", "Cr", "Cr", "Cr", "Cr", "Cr", "Cr", "Cr", "Cr", "Cr", "Cr", "Cr", "Cr", "Cr", "Cr", "Cr", "Cr", "Cr", "Cr", "Cr", "Cr", "Cr", "Cr", "Cr", "Cr", "Cr", "Cr", "Cr", "Cr", "Cr", "Cr", "Cr", "Cr", "Cr", "Cr", "Cr", "Cr", "Cr", "Cr", "Cr", "Cr", "Cr", "Cr", "Cr", "Cr", "Cr", "Cr", "Cr", "Cr", "Cr", "Cr", "Cr", "Cr", "Cr", "Cr", "Cr", "Cr", "Cr", "Cr", "Cr", "Cr", "Cr", "Cr", "Cr", "Cr", "Cr", "Cr", "Cr", "Cr", "Cr", "Cr", "Cr", "Cr", "Cr", "Cr", "Cr", "Cr", "Cr"], "positions_A": [[-10.705, -18.293, 23.293], [-11.136, -15.66, 17.227], [-8.637, -17.034, 21.084], [-10.966, -18.736, 16.886], [-10.757, -15.653, 24.865], [-12.893, -14.364, 23.075], [-12.813, -12.038, 19.46], [-10.654, -13.224, 21.005], [-13.648, -14.141, 17.224], [-12.915, -11.922, 24.797], [-6.414, -18.275, 22.91], [-6.399, -15.801, 19.497], [-4.003, -16.939, 20.975], [-5.778, -17.86, 17.039], [-6.313, -15.769, 24.762], [-8.518, -14.617, 23.171], [-7.763, -12.47, 17.104], [-6.411, -13.144, 21.023], [-8.152, -15.554, 16.811], [-8.465, -11.94, 24.793], [-10.687, -10.808, 23.146], [-10.127, -8.648, 17.131], [-8.587, -9.468, 20.985], [-10.914, -11.626, 16.83], [-10.624, -8.154, 24.807], [-6.391, -10.552, 23.044], [-6.402, -8.193, 19.51], [-4.046, -9.281, 21.071], [-5.858, -10.164, 16.904], [-6.4, -8.157, 24.834], [-0.022, -0.019, 14.732], [-2.479, -0.665, 14.776], [-1.066, -2.671, 14.774], [0.388, -4.712, 14.831], [-4.902, -1.38, 14.665], [-3.488, -3.348, 14.804], [-2.071, -5.385, 14.663], [-0.603, -7.335, 14.802], [0.778, -9.348, 14.836], [-7.36, -2.013, 14.766], [-5.933, -3.963, 14.811], [-4.501, -5.963, 14.76], [-3.022, -8.01, 14.799], [-1.67, -10.014, 14.774], [-6.888, -6.674, 14.762], [-5.488, -8.68, 14.796], [-4.1, -10.713, 14.843], [-6.044, -10.023, 12.855], [0.257, -10.691, 12.855], [-0.514, -1.336, 12.855], [-7.844, -3.341, 12.855], [-4.372, 0.0, 12.855], [-2.958, -2.005, 12.855], [-1.543, -4.009, 12.855], [-0.129, -6.014, 12.855], [1.286, -8.018, 12.855], [-6.815, -0.668, 12.855], [-5.401, -2.673, 12.855], [-3.986, -4.677, 12.855], [-2.572, -6.682, 12.855], [-1.157, -8.686, 12.855], [-6.43, -5.345, 12.855], [-5.015, -7.35, 12.855], [-3.6, -9.354, 12.855], [-5.529, -8.686, 10.889], [0.772, -9.354, 10.889], [2.186, -11.359, 10.889], [-7.33, -2.005, 10.889], [-1.672, -10.023, 10.889], [-2.443, -0.668, 10.889], [-1.029, -2.673, 10.889], [0.386, -4.677, 10.889], [-6.944, -6.682, 10.889], [-4.115, -10.691, 10.889], [-4.886, -1.336, 10.889], [-3.472, -3.341, 10.889], [-2.057, -5.345, 10.889], [-0.643, -7.35, 10.889], [-5.915, -4.009, 10.889], [-4.501, -6.014, 10.889], [-3.086, -8.018, 10.889], [-5.015, -7.35, 8.9], [1.286, -8.018, 8.9], [-6.044, -10.023, 8.9], [-6.815, -0.668, 8.9], [-1.157, -8.686, 8.9], [0.257, -10.691, 8.9], [-0.514, -1.336, 8.9], [-7.844, -3.341, 8.9], [-6.43, -5.345, 8.9], [-3.6, -9.354, 8.9], [-2.186, -11.359, 8.9], [-2.958, -2.005, 8.9], [-1.543, -4.009, 8.9], [-0.129, -6.014, 8.9], [-5.401, -2.673, 8.9], [-3.986, -4.677, 8.9], [-2.572, -6.682, 8.9], [-4.501, -6.014, 7.039], [-6.944, -6.682, 7.039], [-5.529, -8.686, 7.039], [-4.115, -10.691, 7.039], [-0.643, -7.35, 7.039], [0.772, -9.354, 7.039], [0.0, 0.0, 7.039], [-7.33, -2.005, 7.039], [-5.915, -4.009, 7.039], [-3.086, -8.018, 7.039], [-1.672, -10.023, 7.039], [-2.443, -0.668, 7.039], [-1.029, -2.673, 7.039], [0.386, -4.677, 7.039], [-4.886, -1.336, 7.039], [-3.472, -3.341, 7.039], [-2.057, -5.345, 7.039]]}}, {"contact_thickness": "6 planes", "contact_strains": [0.0362, 0.0007], "area_A2": 99.32, "weight": 0.5, "values": {"electron_barrier_eV": -0.842, "hole_barrier_eV": 1.28, "work_function_of_slab_underside_eV": 4.917, "vacuum_level_change_on_adding_sheet_eV": -0.5, "rigid_work_of_separation_J_per_m2": 3.374, "spacing_between_outer_planes_A": 2.175}, "largest_force_eV_per_A": 0.032, "structure_from_learned_potential": {"cell_A": [[-8.744, 0.0, 0.0], [2.186, -11.359, 0.0], [0.0, 0.0, 33.903]], "symbols": ["Bi", "Bi", "Te", "Te", "Te", "Bi", "Bi", "Te", "Te", "Te", "Bi", "Bi", "Te", "Te", "Te", "Bi", "Bi", "Te", "Te", "Te", "Bi", "Bi", "Te", "Te", "Te", "Bi", "Bi", "Te", "Te", "Te", "Cr", "Cr", "Cr", "Cr", "Cr", "Cr", "Cr", "Cr", "Cr", "Cr", "Cr", "Cr", "Cr", "Cr", "Cr", "Cr", "Cr", "Cr", "Cr", "Cr", "Cr", "Cr", "Cr", "Cr", "Cr", "Cr", "Cr", "Cr", "Cr", "Cr", "Cr", "Cr", "Cr", "Cr", "Cr", "Cr", "Cr", "Cr", "Cr", "Cr", "Cr", "Cr", "Cr", "Cr", "Cr", "Cr", "Cr", "Cr", "Cr", "Cr", "Cr", "Cr", "Cr", "Cr", "Cr", "Cr", "Cr", "Cr", "Cr", "Cr", "Cr", "Cr", "Cr", "Cr", "Cr", "Cr", "Cr", "Cr", "Cr", "Cr", "Cr", "Cr", "Cr", "Cr", "Cr", "Cr", "Cr", "Cr", "Cr", "Cr", "Cr", "Cr", "Cr", "Cr", "Cr", "Cr", "Cr", "Cr", "Cr", "Cr", "Cr", "Cr", "Cr", "Cr", "Cr", "Cr", "Cr", "Cr", "Cr", "Cr", "Cr", "Cr"], "positions_A": [[-10.701, -18.561, 25.371], [-11.464, -15.704, 19.313], [-8.637, -17.298, 23.06], [-10.889, -18.743, 18.983], [-10.752, -15.995, 26.903], [-12.891, -14.598, 25.114], [-12.909, -12.254, 21.531], [-10.671, -13.435, 22.981], [-14.162, -14.305, 18.887], [-12.847, -12.146, 26.845], [-6.397, -18.499, 24.969], [-6.468, -16.004, 21.58], [-4.066, -17.126, 23.036], [-5.786, -17.872, 19.04], [-6.327, -15.954, 26.817], [-8.54, -14.859, 25.19], [-8.027, -12.353, 19.248], [-6.445, -13.38, 23.158], [-8.564, -15.548, 18.982], [-8.452, -12.156, 26.799], [-10.66, -11.035, 25.13], [-10.015, -8.69, 19.196], [-8.534, -9.675, 23.035], [-11.129, -11.607, 18.857], [-10.629, -8.412, 26.866], [-6.354, -10.784, 25.078], [-6.428, -8.338, 21.469], [-4.007, -9.557, 22.864], [-5.9, -10.231, 18.922], [-6.399, -8.376, 26.902], [-0.054, -0.048, 16.73], [-2.536, -0.7, 16.806], [-1.058, -2.67, 16.945], [0.397, -4.682, 16.9], [-4.899, -1.418, 16.673], [-3.525, -3.358, 16.834], [-1.996, -5.389, 16.701], [-0.657, -7.305, 16.815], [0.788, -9.407, 16.886], [-7.314, -1.937, 16.619], [-5.935, -3.976, 16.829], [-4.545, -5.968, 16.811], [-2.993, -7.986, 16.836], [-1.663, -10.03, 16.8], [-6.843, -6.662, 16.742], [-5.487, -8.647, 16.847], [-4.119, -10.716, 16.869], [-6.044, -10.023, 14.842], [0.257, -10.691, 14.842], [-0.514, -1.336, 14.842], [-7.844, -3.341, 14.842], [-4.372, 0.0, 14.842], [-2.958, -2.005, 14.842], [-1.543, -4.009, 14.842], [-0.129, -6.014, 14.842], [1.286, -8.018, 14.842], [-6.815, -0.668, 14.842], [-5.401, -2.673, 14.842], [-3.986, -4.677, 14.842], [-2.572, -6.682, 14.842], [-1.157, -8.686, 14.842], [-6.43, -5.345, 14.842], [-5.015, -7.35, 14.842], [-3.6, -9.354, 14.842], [-5.529, -8.686, 12.841], [0.772, -9.354, 12.841], [2.186, -11.359, 12.841], [-7.33, -2.005, 12.841], [-1.672, -10.023, 12.841], [-2.443, -0.668, 12.841], [-1.029, -2.673, 12.841], [0.386, -4.677, 12.841], [-6.944, -6.682, 12.841], [-4.115, -10.691, 12.841], [-4.886, -1.336, 12.841], [-3.472, -3.341, 12.841], [-2.057, -5.345, 12.841], [-0.643, -7.35, 12.841], [-5.915, -4.009, 12.841], [-4.501, -6.014, 12.841], [-3.086, -8.018, 12.841], [-5.015, -7.35, 10.855], [1.286, -8.018, 10.855], [-6.044, -10.023, 10.855], [-6.815, -0.668, 10.855], [-1.157, -8.686, 10.855], [0.257, -10.691, 10.855], [-0.514, -1.336, 10.855], [-7.844, -3.341, 10.855], [-6.43, -5.345, 10.855], [-3.6, -9.354, 10.855], [-2.186, -11.359, 10.855], [-2.958, -2.005, 10.855], [-1.543, -4.009, 10.855], [-0.129, -6.014, 10.855], [-5.401, -2.673, 10.855], [-3.986, -4.677, 10.855], [-2.572, -6.682, 10.855], [-4.501, -6.014, 8.86], [-6.944, -6.682, 8.86], [-5.529, -8.686, 8.86], [-4.115, -10.691, 8.86], [-0.643, -7.35, 8.86], [0.772, -9.354, 8.86], [0.0, 0.0, 8.86], [-7.33, -2.005, 8.86], [-5.915, -4.009, 8.86], [-3.086, -8.018, 8.86], [-1.672, -10.023, 8.86], [-2.443, -0.668, 8.86], [-1.029, -2.673, 8.86], [0.386, -4.677, 8.86], [-4.886, -1.336, 8.86], [-3.472, -3.341, 8.86], [-2.057, -5.345, 8.86], [-3.986, -4.677, 7.0], [-6.43, -5.345, 7.0], [-5.015, -7.35, 7.0], [-3.6, -9.354, 7.0], [-0.129, -6.014, 7.0], [1.286, -8.018, 7.0], [-6.044, -10.023, 7.0], [-6.815, -0.668, 7.0], [-5.401, -2.673, 7.0], [-2.572, -6.682, 7.0], [-1.157, -8.686, 7.0], [0.257, -10.691, 7.0], [-0.514, -1.336, 7.0], [-7.844, -3.341, 7.0], [-2.186, -11.359, 7.0], [-2.958, -2.005, 7.0], [-1.543, -4.009, 7.0]]}, "structure_after_dft": {"cell_A": [[-8.744, 0.0, 0.0], [2.186, -11.359, 0.0], [0.0, 0.0, 33.903]], "symbols": ["Bi", "Bi", "Te", "Te", "Te", "Bi", "Bi", "Te", "Te", "Te", "Bi", "Bi", "Te", "Te", "Te", "Bi", "Bi", "Te", "Te", "Te", "Bi", "Bi", "Te", "Te", "Te", "Bi", "Bi", "Te", "Te", "Te", "Cr", "Cr", "Cr", "Cr", "Cr", "Cr", "Cr", "Cr", "Cr", "Cr", "Cr", "Cr", "Cr", "Cr", "Cr", "Cr", "Cr", "Cr", "Cr", "Cr", "Cr", "Cr", "Cr", "Cr", "Cr", "Cr", "Cr", "Cr", "Cr", "Cr", "Cr", "Cr", "Cr", "Cr", "Cr", "Cr", "Cr", "Cr", "Cr", "Cr", "Cr", "Cr", "Cr", "Cr", "Cr", "Cr", "Cr", "Cr", "Cr", "Cr", "Cr", "Cr", "Cr", "Cr", "Cr", "Cr", "Cr", "Cr", "Cr", "Cr", "Cr", "Cr", "Cr", "Cr", "Cr", "Cr", "Cr", "Cr", "Cr", "Cr", "Cr", "Cr", "Cr", "Cr", "Cr", "Cr", "Cr", "Cr", "Cr", "Cr", "Cr", "Cr", "Cr", "Cr", "Cr", "Cr", "Cr", "Cr", "Cr", "Cr", "Cr", "Cr", "Cr", "Cr", "Cr", "Cr", "Cr", "Cr", "Cr", "Cr", "Cr", "Cr"], "positions_A": [[-10.715, -18.271, 25.275], [-11.152, -15.656, 19.217], [-8.649, -17.009, 23.071], [-10.943, -18.739, 18.876], [-10.772, -15.633, 26.853], [-12.905, -14.342, 25.063], [-12.834, -12.003, 21.452], [-10.671, -13.198, 22.987], [-13.651, -14.106, 19.223], [-12.927, -11.898, 26.781], [-6.426, -18.25, 24.892], [-6.405, -15.778, 21.479], [-4.012, -16.916, 22.958], [-5.768, -17.842, 19.026], [-6.326, -15.746, 26.746], [-8.534, -14.594, 25.157], [-7.778, -12.476, 19.094], [-6.425, -13.125, 23.011], [-8.165, -15.557, 18.798], [-8.474, -11.917, 26.779], [-10.698, -10.785, 25.131], [-10.086, -8.658, 19.115], [-8.597, -9.443, 22.968], [-10.938, -11.614, 18.814], [-10.635, -8.13, 26.79], [-6.404, -10.528, 25.03], [-6.403, -8.172, 21.497], [-4.051, -9.26, 23.061], [-5.894, -10.146, 18.886], [-6.411, -8.134, 26.818], [-0.023, -0.025, 16.717], [-2.482, -0.665, 16.763], [-1.068, -2.67, 16.764], [0.392, -4.708, 16.812], [-4.906, -1.383, 16.651], [-3.489, -3.348, 16.792], [-2.071, -5.386, 16.647], [-0.598, -7.331, 16.788], [0.782, -9.346, 16.828], [-7.36, -2.017, 16.751], [-5.932, -3.966, 16.795], [-4.501, -5.961, 16.746], [-3.014, -8.011, 16.785], [-1.672, -10.016, 16.758], [-6.888, -6.67, 16.742], [-5.482, -8.672, 16.783], [-4.104, -10.713, 16.833], [-6.044, -10.023, 14.832], [0.257, -10.691, 14.832], [-0.514, -1.336, 14.832], [-7.844, -3.341, 14.832], [-4.372, 0.0, 14.832], [-2.958, -2.005, 14.832], [-1.543, -4.009, 14.832], [-0.129, -6.014, 14.832], [1.286, -8.018, 14.832], [-6.815, -0.668, 14.832], [-5.401, -2.673, 14.832], [-3.986, -4.677, 14.832], [-2.572, -6.682, 14.832], [-1.157, -8.686, 14.832], [-6.43, -5.345, 14.832], [-5.015, -7.35, 14.832], [-3.6, -9.354, 14.832], [-5.529, -8.686, 12.863], [0.772, -9.354, 12.863], [2.186, -11.359, 12.863], [-7.33, -2.005, 12.863], [-1.672, -10.023, 12.863], [-2.443, -0.668, 12.863], [-1.029, -2.673, 12.863], [0.386, -4.677, 12.863], [-6.944, -6.682, 12.863], [-4.115, -10.691, 12.863], [-4.886, -1.336, 12.863], [-3.472, -3.341, 12.863], [-2.057, -5.345, 12.863], [-0.643, -7.35, 12.863], [-5.915, -4.009, 12.863], [-4.501, -6.014, 12.863], [-3.086, -8.018, 12.863], [-5.015, -7.35, 10.894], [1.286, -8.018, 10.894], [-6.044, -10.023, 10.894], [-6.815, -0.668, 10.894], [-1.157, -8.686, 10.894], [0.257, -10.691, 10.894], [-0.514, -1.336, 10.894], [-7.844, -3.341, 10.894], [-6.43, -5.345, 10.894], [-3.6, -9.354, 10.894], [-2.186, -11.359, 10.894], [-2.958, -2.005, 10.894], [-1.543, -4.009, 10.894], [-0.129, -6.014, 10.894], [-5.401, -2.673, 10.894], [-3.986, -4.677, 10.894], [-2.572, -6.682, 10.894], [-4.501, -6.014, 8.907], [-6.944, -6.682, 8.907], [-5.529, -8.686, 8.907], [-4.115, -10.691, 8.907], [-0.643, -7.35, 8.907], [0.772, -9.354, 8.907], [0.0, 0.0, 8.907], [-7.33, -2.005, 8.907], [-5.915, -4.009, 8.907], [-3.086, -8.018, 8.907], [-1.672, -10.023, 8.907], [-2.443, -0.668, 8.907], [-1.029, -2.673, 8.907], [0.386, -4.677, 8.907], [-4.886, -1.336, 8.907], [-3.472, -3.341, 8.907], [-2.057, -5.345, 8.907], [-3.986, -4.677, 7.039], [-6.43, -5.345, 7.039], [-5.015, -7.35, 7.039], [-3.6, -9.354, 7.039], [-0.129, -6.014, 7.039], [1.286, -8.018, 7.039], [-6.044, -10.023, 7.039], [-6.815, -0.668, 7.039], [-5.401, -2.673, 7.039], [-2.572, -6.682, 7.039], [-1.157, -8.686, 7.039], [0.257, -10.691, 7.039], [-0.514, -1.336, 7.039], [-7.844, -3.341, 7.039], [-2.186, -11.359, 7.039], [-2.958, -2.005, 7.039], [-1.543, -4.009, 7.039]]}}], "notes_on_the_results": {"notes": ["in the slab's own method the sheet's conduction edge lies at −0.05 eV from the Fermi level, so with 0.1 eV of smearing electrons enter that band and hold the Fermi level there; the electron barrier uses HSE06's edge with its spin–orbit shift, which lies at −0.79 eV from that one", "a negative electron barrier means that there is none, and its size is overstated, by up to 0.79 eV, since in the slab's own method, which has no spin–orbit coupling, that band begins to fill so much later", "a bond in the sheet has changed by over 10%, so the barriers only say where the free sheet's edges would lie"]}, "run_times": ["starting structure from the learned potential PET-MAD, 2 runs (115 to 132 atoms): 136 to 176 s each on 16 vCPUs (AMD EPYC).", "r²SCAN+rVV10 relaxation in our DFT code, 2 runs (115 to 132 atoms): 1,966 to 2,579 s each on 60 vCPUs (AMD EPYC).", "r²SCAN+rVV10 single point in our DFT code, 2 runs (115 to 132 atoms): 331 to 356 s each on 60 vCPUs (AMD EPYC).", "r²SCAN+rVV10 single points on the whole and its two parts in our DFT code, 2 runs (115 to 132 atoms): 221 to 409 s each on 60 vCPUs (AMD EPYC, Intel Xeon).", "HSE06 run on the free sheet of Bi₂Te₃ for its spin–orbit shifts, without the coupling, started from r²SCAN, in our DFT code (5 atoms): 61 s on 16 vCPUs (Intel Xeon).", "HSE06 run on the free sheet of Bi₂Te₃ for its spin–orbit shifts, with the coupling, started from r²SCAN, in our DFT code (5 atoms): 1,877 s on 16 vCPUs (Intel Xeon)."]}